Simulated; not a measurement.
{"formula": "ZrSi2", "space_group": "Cmcm", "property": "relaxed structure and ground state", "method": {"name": "revPBE+D3", "program": "dft", "in_general": "The crystal is relaxed with density functional theory in a plane-wave PAW code, using revPBE+D3, with spin. That is revPBE, a GGA functional, with the D3(BJ) correction for dispersion forces. DFT starts from a learned potential's guess (PET-MAD or PET-OMat) where that lies near the starting structure, and from the starting structure too where the guess goes far. A few collinear magnetic orders are tried wherever a moment survives, and the relaxation keeps the starting symmetry unless such an order lowers it. All this is at 0 K, for perfectly ordered crystals, without zero-point energy, spin–orbit coupling or a Hubbard U."}, "values": {"volume_Å3_per_atom": 15.82, "density_g_per_cm3": 5.16, "formation_energy_eV_per_atom": -0.841, "band_gap_eV": 0.0, "magnetic_order": "none"}, "structure": {"cell": {"a": 3.645, "b": 14.359, "c": 3.626}, "sites": [["Zr", "4c", 0, 0.1044, 0.25], ["Si", "4c", 0, 0.4452, 0.25], ["Si", "4c", 0, 0.7498, 0.25]], "relaxed_in": "revPBE+D3", "starting_structure": "a measured one from the Crystallography Open Database", "before_relaxation": {"space_group": "Cmcm", "cell": {"a": 3.706, "b": 14.735, "c": 3.672}, "sites": [["Zr", "4c", 0, 0.1054, 0.25], ["Si", "4c", 0, 0.4478, 0.25], ["Si", "4c", 0, 0.7504, 0.25]]}}, "measured": ["Measured at an unlisted temperature: a = 3.706 Å, b = 14.735 Å and c = 3.672 Å (Zatorska et al., Journal of Alloys and Compounds 346, 154, 2002; COD 1532424). The relaxed volume is 5.4% smaller. In the measured cell, the relaxed fractional coordinates put every atom within 0.04 Å of its measured place."], "notes_on_the_results": {"notes": ["Relaxed ZrSi₂: space group Cmcm, 6 atoms in the primitive cell, 15.82 Å³ per atom, 5.16 g/cm³", "Neighbours: Zr has 10 Si (4 at 2.67, 4 at 2.77 and 2 at 2.92 Å) and 2 Zr at 3.50 Å. Si1 has 2 Si at 2.40 Å (98° apart) and 6 Zr (4 at 2.67 and 2 at 2.92 Å). Si2 has 4 Si at 2.57 Å and 4 Zr at 2.77 Å.", "Formation energy: −0.841 eV per atom, from hcp Zr (space group P6_3/mmc) and Si (space group Fd-3m).", "Magnetism: no moments. No lower state came from starting with parallel spins.", "Band gap (revPBE+D3): none, so it is a metal. Its electrons could fill whole bands, but these overlap the next by at least 1.06 eV. The density of states at the Fermi level, averaged over about 0.1 eV, is 0.20 per eV per atom."]}, "run_times": {"this_calculation": ["revPBE+D3 single point, 5 runs (6 atoms): from 2 s (320 k-points, light settings) to 6 s (320 k-points, spin-polarised, light settings) on 4 vCPUs, summing to 20 s.", "revPBE+D3 relaxation (6 atoms, 384 k-points, 6 steps): 12 s on 4 vCPUs (AMD EPYC).", "revPBE+D3 relaxation (6 atoms, 896 k-points, 4 steps): 10 s on 16 vCPUs (Intel Xeon).", "revPBE+D3 single point with band energies (6 atoms, 448 k-points, bands at 369 k-points): 9 s on 4 vCPUs (AMD EPYC).", "s-dftd3, D3 dispersion energies at several volumes (6 atoms): 1 s on 4 vCPUs (Intel Xeon).", "Together these used 5.5 vCPU-minutes."]}}